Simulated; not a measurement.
{"formula": "Y8RuZn2", "space_group": "C2/m", "property": "relaxed structure and formation energy", "method": {"name": "r²SCAN", "program": "dft", "known_error": "On alloys and other crystals with few anions or none in our tests, it missed measured formation enthalpies by 0.05 eV per atom and volumes by 1.5% on average. Its competing phases and elements may have used any of our builds. Put on one zero, their energies agreed within 0.13 meV per atom in nine of ten, but about one magnetic run in fifty ended in another state."}, "notes": ["A learned potential took the relaxation's first steps, and DFT finished it. No distortion of lower symmetry was looked for, except any that an order of spins or orbitals brings, so the crystal may be unstable against one.", "The hull is built from a list of measured and predicted phases of these elements, in the same method. Most of those were relaxed by a learned potential and then loosely by DFT, which in a few left the potential's cell as it was.", "In our tests the cohesive energies of 22 transition metals missed by 0.4 eV per atom on average, and a compound carries its elements' errors in proportion.", "The states at the Fermi level are averaged over about 0.1 eV.", "A label such as Y1 counts that element's sites, in the structure's order.", "The formation energy is relative to hcp Y (ferromagnetic in r²SCAN, unlike the real metal; the moments lower that metal by about 40 meV per Y atom), hcp Ru and hcp Zn.", "Our list of phases has no other structure of this formula, so none was compared."], "caution": "Some of these results are doubtful; see the notes after them.", "values": {"formation_energy_eV_per_atom": -0.217, "energy_above_hull_meV_per_atom": 38, "cohesive_energy_eV_per_atom": 4.05, "band_gap_eV": 0.0, "states_at_fermi_level_per_eV_per_atom": 0.53, "unenhanced_sommerfeld_coefficient_mJ_per_K2_per_mol_of_atoms": 1.24, "density_g_per_cm3": 5.36, "volume_Å3_per_atom": 26.58, "magnetic_order": "ferromagnetic", "kind_of_order_is_decided_in_this_method": false, "net_moment_μB_per_formula_unit": 0.88, "dimensions_of_bonding": 3, "is_polar": false, "nearest_neighbours_Å": {"Y–Zn": 2.83, "Y–Ru": 2.85}, "neighbours": {"Y1": "1 Ru at 2.85 Å, 2 Zn at 3.35 Å and 7 Y at 3.36 to 3.60 Å", "Y2": "3 Zn (1 at 2.88 and 2 at 3.18 Å), 1 Ru at 2.91 Å and 6 Y at 3.41 to 3.58 Å", "Y3": "3 Zn (1 at 2.83 and 2 at 3.39 Å) and 10 Y at 3.41 to 3.84 Å", "Y4": "1 Zn at 2.93 Å, 2 Ru at 3.06 Å and 10 Y at 3.24 to 3.93 Å", "Ru": "8 Y (2 at 2.85, 2 at 2.91 and 4 at 3.06 Å) [cube]", "Zn": "9 Y at 2.83 to 3.39 Å"}, "lowest_mixture_of_other_formulas": [{"formula": "Y2Zn", "space_group": "Pnma", "share_of_atoms": 0.545, "formation_energy_eV_per_atom": -0.273, "structure_is_from": "OQMD"}, {"formula": "Y3Ru", "space_group": "Pnma", "share_of_atoms": 0.364, "formation_energy_eV_per_atom": -0.293, "structure_is_from": "the Materials Project"}, {"formula": "Y", "share_of_atoms": 0.091}], "energy_above_that_mixture_meV_per_atom": 38}, "structure": {"cell": {"a": 17.595, "b": 5.182, "c": 6.756, "beta": 108.31}, "sites": [["Y", "4i", 0.0889, 0, 0.4334], ["Y", "4i", 0.1613, 0, 0.9688], ["Y", "4i", 0.3024, 0, 0.685], ["Y", "4i", 0.4725, 0, 0.2072], ["Ru", "2a", 0, 0, 0], ["Zn", "4i", 0.3168, 0, 0.2796]], "relaxed_in": "r²SCAN", "before_relaxation": {"source": "a calculated one from the Alexandria database", "space_group": "C2/m", "cell": {"a": 17.513, "b": 5.188, "c": 6.794, "beta": 107.98}, "sites": [["Y", "4i", 0.0901, 0, 0.4351], ["Y", "4i", 0.1602, 0, 0.9681], ["Y", "4i", 0.3019, 0, 0.6886], ["Y", "4i", 0.4729, 0, 0.2095], ["Ru", "2a", 0, 0, 0], ["Zn", "4i", 0.316, 0, 0.2818]]}}, "notes_on_the_results": {"notes": ["The magnetic order is undecided, since a rougher run with opposed spins, which are slight within the atomic spheres, ended near or below parallel spins and wasn't followed up. DFT often gives a metal weak moments that the real one lacks, so this one's may not be real."]}, "run_times": {"relaxation_and_ground_state": ["The learned potential PET-MAD, first guess at the structure, which DFT may not use (11 atoms): 14 s on 4 vCPUs (AMD EPYC).", "r²SCAN single point (11 atoms, 36 k-points, spin-polarised): 26 s on 4 vCPUs (AMD EPYC).", "r²SCAN single point, 13 runs: from 8 s (11 atoms, 200 k-points, light settings) to 90 s (22 atoms, 96 k-points, spin-polarised, light settings) on 16 vCPUs (AMD EPYC), summing to 8.4 min.", "r²SCAN relaxation, 2 runs (11 atoms, 144 k-points): 15 s (5 steps) and 37 s (spin-polarised, 6 steps) on 16 vCPUs (AMD EPYC).", "r²SCAN single point with band energies (11 atoms, 320 k-points, bands at 233 k-points, spin-polarised): 77 s on 16 vCPUs (AMD EPYC).", "Together these used 2.9 vCPU-hours."]}}